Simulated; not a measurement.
{"formula": "V5Mn4Rh", "space_group": "P4/mmm", "property": "relaxed structure and formation energy", "method": {"name": "r²SCAN", "program": "dft", "known_error": "On magnetic metals in our tests, it missed measured formation enthalpies by 0.08 eV per atom and volumes by 2% on average. Its competing phases and elements may have used any of our builds. Put on one zero, their energies agreed within 0.13 meV per atom in nine of ten, but about one magnetic run in fifty ended in another state."}, "notes": ["A learned potential took the relaxation's first steps, and DFT finished it. No distortion of lower symmetry was looked for, except any that an order of spins or orbitals brings, so the crystal may be unstable against one.", "The hull is built from a list of measured and predicted phases of these elements, in the same method. Most of those were relaxed by a learned potential and then loosely by DFT, which in a few left the potential's cell as it was.", "In our tests the cohesive energies of 22 transition metals missed by 0.4 eV per atom on average, and a compound carries its elements' errors in proportion.", "The states at the Fermi level are averaged over about 0.1 eV.", "A label such as V1 counts that element's sites, in the structure's order.", "The formation energy is relative to bcc V, antiferromagnetic δ-Mn (lower in r²SCAN than its usual form) and fcc Rh.", "Our list of phases has no other structure of this formula, so none was compared.", "r²SCAN can give a metal moments that are too large, or that the real one lacks, and can choose the wrong order.", "r²SCAN's large moments on V made several metals' volumes over 5% too large in our tests."], "structure": {"cell": {"a": 2.981, "c": 15.083}, "sites": [["V", "1a", 0, 0, 0], ["V", "2g", 0, 0, 0.1981], ["V", "2g", 0, 0, 0.3948], ["Mn", "2h", 0.5, 0.5, 0.0987], ["Mn", "2h", 0.5, 0.5, 0.2957], ["Rh", "1d", 0.5, 0.5, 0.5]], "relaxed_in": "r²SCAN", "before_relaxation": {"source": "a calculated one from the Alexandria database", "space_group": "P4/mmm", "cell": {"a": 2.879, "c": 14.779}, "sites": [["V", "1a", 0, 0, 0], ["V", "2g", 0, 0, 0.1936], ["V", "2g", 0, 0, 0.3848], ["Mn", "2h", 0.5, 0.5, 0.0971], ["Mn", "2h", 0.5, 0.5, 0.2919], ["Rh", "1d", 0.5, 0.5, 0.5]]}}, "values": {"formation_energy_eV_per_atom": -0.243, "energy_above_hull_meV_per_atom": 35, "cohesive_energy_eV_per_atom": 4.41, "band_gap_eV": 0.0, "states_at_fermi_level_per_eV_per_atom": 0.59, "unenhanced_sommerfeld_coefficient_mJ_per_K2_per_mol_of_atoms": 1.4, "density_g_per_cm3": 7.15, "volume_Å3_per_atom": 13.4, "magnetic_order": "ferrimagnetic", "kind_of_order_is_decided_in_this_method": true, "net_moment_μB_per_formula_unit": 0.37, "dimensions_of_bonding": 3, "is_polar": false, "nearest_neighbours_Å": {"V–Mn": 2.57, "V–Rh": 2.64}, "neighbours": {"V1": "8 Mn at 2.58 Å and 6 V (4 at 2.98 and 2 at 2.99 Å)", "V2": "8 Mn (4 at 2.57 and 4 at 2.59 Å) and 6 V (1 at 2.97, 4 at 2.98 and 1 at 2.99 Å)", "V3": "4 Mn at 2.58 Å, 4 Rh at 2.64 Å and 6 V (1 at 2.97, 4 at 2.98 and 1 at 3.17 Å)", "Mn1": "8 V (4 at 2.58 and 4 at 2.59 Å) and 6 Mn (1 at 2.97 and 5 at 2.98 Å)", "Mn2": "8 V (4 at 2.57 and 4 at 2.58 Å), 5 Mn (1 at 2.97 and 4 at 2.98 Å) and 1 Rh at 3.08 Å", "Rh": "8 V at 2.64 Å, 4 Rh at 2.98 Å and 2 Mn at 3.08 Å"}, "lowest_mixture_of_other_formulas": [{"formula": "VMn", "space_group": "Pm-3m", "share_of_atoms": 0.64, "formation_energy_eV_per_atom": -0.224, "structure_is_from": "the Materials Project"}, {"formula": "V3Rh", "space_group": "Pm-3n", "share_of_atoms": 0.24, "formation_energy_eV_per_atom": -0.365, "structure_is_from": "the Materials Project"}, {"formula": "Mn2Rh", "space_group": "Cmcm", "share_of_atoms": 0.12, "formation_energy_eV_per_atom": -0.39, "structure_is_from": "Alexandria"}], "energy_above_that_mixture_meV_per_atom": 35}, "run_times": {"relaxation_and_ground_state": ["The learned potential PET-OMat, first guess at the structure, which DFT may not use (10 atoms): 10 s on 4 vCPUs (AMD EPYC).", "r²SCAN single point (10 atoms, 72 k-points, spin-polarised): 47 s on 4 vCPUs (AMD EPYC).", "r²SCAN single point (20 atoms, 144 k-points, spin-polarised, light settings): 7.1 min on 16 vCPUs (AMD EPYC).", "r²SCAN relaxation, 4 runs: from 13 s (10 atoms, 324 k-points, 7 steps) to 47 s (20 atoms, 162 k-points, spin-polarised, 9 steps) on 16 vCPUs (AMD EPYC), summing to 1.7 min.", "r²SCAN single point, 67 runs (10 atoms): from 12 s (288 k-points, light settings) to 49 s (288 k-points, spin-polarised, light settings) on 4 vCPUs (AMD EPYC), summing to 38 min.", "r²SCAN single point, 9 runs (20 atoms, spin-polarised): from 11 s (144 k-points, light settings) to 26 s (324 k-points) on 16 vCPUs (AMD EPYC), summing to 2.4 min.", "r²SCAN single point with band energies (10 atoms, 676 k-points, bands at 169 k-points, spin-polarised): 18 s on 16 vCPUs (AMD EPYC).", "Together these used 5.6 vCPU-hours."]}}